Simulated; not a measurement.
{"formula": "Ir2Te3", "space_group": "Pbcn", "property": "Mössbauer parameters", "of": {"nucleus": "193Ir"}, "method": {"name": "r²SCAN", "program": "dft", "known_error": "These runs use's own PAW data, which differ from the ground state's."}, "notes": ["Spin–orbit coupling is left out, which can move the gradients at and beside Ir and Te. In our tests it moved some heavy elements' by next to nothing, and Bi's in Bi₂Se₃ by over half."], "caution": "The crystal's structure or ground state is in some doubt; see the notes after the results.", "values": {"sites": {"Ir": {"isomer_shift_mm_per_s": -0.66, "quadrupole_splitting_mm_per_s": 0.47, "Vzz_1e21_V_per_m2": 2.84, "asymmetry": 0.71, "Vzz_axis": "at 89° to its shortest bond (to Te)"}}}, "structure": {"cell": {"a": 9.589, "b": 6.791, "c": 6.907}, "sites": [["Ir", "8d", 0.1084, 0.2485, 0.0308], ["Te", "4c", 0, 0.5424, 0.25], ["Te", "8d", 0.1501, 0.1104, 0.3939]], "relaxed_in": "r²SCAN", "starting_structure": "a guess, made by putting other elements into another crystal's structure, and relaxing or resizing it with learned potentials"}, "ground_state": {"method": "r²SCAN", "program": "dft", "energy_above_hull_meV_per_atom": 48, "magnetic_order": "none"}, "notes_on_the_results": {"notes": ["The parameters are for atoms at rest. Velocities are for the γ ray of 73 keV. The splitting has the sign of eQVzz, for the ground level's tabulated quadrupole moment Q of +751 mb (Stone, IAEA, INDC(NDS)-0833, 2021).", "By Löwdin's projections in the DFT code, Ir's d orbitals hold 8.15 electrons, and dxy + dx²−y² − (dxz + dyz)/2 − dz² is +0.04, with z along the axis of Vzz. These counts move charge from anions to cations, so they compare only between sites with like neighbours, and to about 0.03 electron. A positive imbalance makes Vzz more positive, but uneven p orbitals, which aren't counted, often outweigh it.", "The isomer shift is against Ir metal, from the density at the nucleus by a straight line that is fitted to the measured shifts of 7 sites. So few sites make the known error itself unsure, and five of them are complex ions, which we calculated in salts of our own choice.", "The remaining notes are on the crystal's structure and ground state.", "The ground state's bands, in r²SCAN, touch or overlap only slightly, and that functional can close a real gap.", "Spin–orbit coupling takes the ground state's density of states at the Fermi level from 0.07 to 0.10 per eV per atom."]}, "run_times": {"this_property": ["r²SCAN single point with electric field gradients (20 atoms, 420 k-points): 2.1 min on 16 vCPUs (Intel Xeon).", "r²SCAN single point with electric field gradients on a coarser k-mesh as a check (20 atoms, 200 k-points): 2.6 min on 4 vCPUs (Intel Xeon).", "r²SCAN single point (20 atoms, 200 k-points): 36 s on 16 vCPUs (Intel Xeon).", "Together these used 54 vCPU-minutes."]}}